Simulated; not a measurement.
{"formula": "Zn3Al2S6", "space_group": "R3", "property": "piezoelectric response", "method": {"name": "r²SCAN, from the Berry phases and stresses of strained cells, the Born charges and the vibrations at Γ, at 0 K", "program": "dft", "known_error": "In our tests of r²SCAN on three crystals like wurtzite, d₃₃ was 2 to 20% from the measured one, and a soft crystal's coefficients, or those whose electrons' and atoms' parts largely cancel, can be much further off."}, "notes": ["The coefficients are the independent ones of one domain, in Voigt's notation, with x along a and y in the plane of a and b. e is for a held strain, and d for a free crystal. Both change sign in the inverted crystal.", "The remaining notes are on the crystal's structure and ground state.", "The gap in r²SCAN is typically 20 to 30% too narrow, by our tests."], "caution": "Some of these results are doubtful; see the notes after them.", "structure": {"cell": {"a": 6.558, "c": 18.353}, "sites": [["Zn", "9b", 0.005, 0.3172, 0], ["Al", "3a", 0, 0, 0.1653], ["Al", "3a", 0, 0, 0.5019], ["S", "3a", 0, 0, 0.2898], ["S", "3a", 0, 0, 0.6268], ["S", "3a", 0, 0, 0.9505], ["S", "9b", 0.0148, 0.3352, 0.1276]], "relaxed_in": "r²SCAN", "starting_structure": "a calculated one from the Materials Project"}, "values": {"largest_longitudinal_e_C_per_m2": 0.14, "largest_longitudinal_d_pC_per_N": 2.3, "largest_shear_d_pC_per_N": 4.7, "size_of_hydrostatic_d_pC_per_N": 1.1, "largest_longitudinal_g_mV_m_per_N": 33.2, "largest_thickness_coupling_k2_percent": 0.3, "largest_shear_thickness_coupling_k2_percent": 0.8, "largest_clamped_film_e31f_C_per_m2": 0.19, "largest_harvesting_figure_GPa": 0.52, "e_C_per_m2": {"e11": 0.02, "e14": 0.03, "e15": -0.13, "e22": 0.0, "e31": -0.13, "e33": 0.14}, "d_pC_per_N": {"d11": 0.4, "d14": 1.0, "d15": -4.6, "d22": 0.0, "d31": -1.5, "d33": 1.8}, "elastic_constants_GPa": {"C11": 90.1, "C12": 34.2, "C13": 28.8, "C33": 124, "C44": 27.3, "C14": 0.0, "C15": -0.1}}, "ground_state": {"method": "r²SCAN", "program": "dft", "energy_above_hull_meV_per_atom": 25, "magnetic_order": "none"}, "notes_on_the_results": {"notes": ["The longitudinal e is largest in size along c, at +0.14 C/m². Of that, −0.61 comes from the electrons with the atoms held, and +0.75 from the atoms' shifts, to which the vibration at 230 cm⁻¹ (52% S and 42% Zn, by kinetic energy) gives +0.49.", "A plate's most nearly longitudinal thickness vibration has a coupling k² of up to 0.3%, with the plate's normal along (x, y, z) = (−0.89, 0.00, 0.46). Along it, the static permittivity with the cell held is 7.9, and the stiffness against stretching is 89 GPa. A shear thickness vibration's k² is up to 0.8%, with the normal along (x, y, z) = (0.53, 0.85, −0.02). Its motion is along (x, y, z) = (−0.02, 0.03, 1.00), with an e of 0.13 C/m² in size and a stiffness at zero field of 27.4 GPa. The static permittivity along that normal is 7.7.", "In a film that its substrate holds in the plane, the transverse coefficient e₃₁,f, which is the charge on its faces for a stretch in the plane, is up to 0.19 C/m² in size, with the film's normal along (x, y, z) = (0.00, −0.90, 0.43). With that normal, e₃₁,f is +0.19 C/m² for a stretch along (x, y, z) = (0.15, 0.43, 0.89), against −0.02 for one across that. Of the +0.19, −0.51 comes from the electrons with the atoms held, and +0.70 from the atoms' shifts. The harvesting figure e₃₁,f²/ε is up to 0.52 GPa, with the normal along (x, y, z) = (0.00, −0.90, 0.43), where the film's relative permittivity is 7.9.", "In size, the largest longitudinal d is 2.3 pC/N, along (x, y, z) = (−0.88, 0.00, 0.48). The largest voltage coefficient g of a plate with electrodes on its faces, which is d over the free crystal's permittivity, both along its normal, is 33.2 mV m/N, along (x, y, z) = (−0.88, 0.00, 0.47). The largest shear coefficient of any cut is 4.7 pC/N in size, with the field along (x, y, z) = (0.00, 1.00, 0.00), and the shear in a plane that contains the field. The hydrostatic coefficient, which is the polarisation that an equal pressure on all sides gives, is 1.1 pC/N in size. For a field along the polar axis, in whichever sense gives the larger result, the least of the three principal strain coefficients is −1.5 pC/N.", "The electrons' and the atoms' parts largely cancel, so e and the figures that follow from it are rough."]}, "run_times": {"this_property": ["r²SCAN DFPT Γ-point phonons, permittivity and Born charges with their ground state (11 atoms, 50 k-points, further k-points of its own for the field's response): 38 s on 16 vCPUs (Intel Xeon).", "r²SCAN single point with Berry-phase polarisation, 5 runs (11 atoms, 4×4×4 k-mesh): 14 to 27 s each on 4 vCPUs (Intel Xeon), summing to 2.0 min.", "Together these used 18 vCPU-minutes."]}}